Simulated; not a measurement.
{"formula": "KNi2S2", "space_group": "I4/mmm", "property": "relaxed structure and formation energy", "method": {"name": "r²SCAN", "program": "dft", "known_error": "On magnetic metals in our tests, it missed measured formation enthalpies by 0.08 eV per atom and volumes by 2% on average. Its competing phases and elements may have used one too. Put on one zero, their energies agreed within 0.13 meV per atom in nine of ten, but about one magnetic run in fifty ended in another state."}, "notes": ["The hull is built from a list of measured and predicted phases of these elements, in the same method. Most of those were relaxed by a learned potential and then loosely by DFT, which in a few left the potential's cell as it was.", "In our tests the cohesive energies of 22 transition metals missed by 0.4 eV per atom on average, and a compound carries its elements' errors in proportion.", "The states at the Fermi level are averaged over about 0.1 eV.", "The formation energy is relative to bcc K, ferromagnetic fcc Ni and orthorhombic S₈.", "Our list of phases has no other structure of this formula, so none was compared.", "r²SCAN can give a metal moments that are too large, or that the real one lacks, and can choose the wrong order."], "caution": "Some of these results are doubtful; see the notes after them.", "structure": {"cell": {"a": 3.708, "c": 13.137}, "sites": [["K", "2a", 0, 0, 0], ["Ni", "4d", 0, 0.5, 0.25], ["S", "4e", 0, 0, 0.3513]], "relaxed_in": "r²SCAN", "before_relaxation": {"source": "a measured one from the Crystallography Open Database", "space_group": "I4/mmm", "cell": {"a": 3.791, "c": 12.829}, "sites": [["K", "2a", 0, 0, 0], ["Ni", "4d", 0, 0.5, 0.25], ["S", "4e", 0, 0, 0.36]]}}, "values": {"formation_energy_eV_per_atom": -0.741, "energy_above_hull_meV_per_atom": 41, "cohesive_energy_eV_per_atom": 3.95, "band_gap_eV": 0.0, "states_at_fermi_level_per_eV_per_atom": 0.58, "unenhanced_sommerfeld_coefficient_mJ_per_K2_per_mol_of_atoms": 1.38, "density_g_per_cm3": 4.06, "volume_Å3_per_atom": 18.06, "magnetic_order": "ferromagnetic", "kind_of_order_is_decided_in_this_method": false, "net_moment_μB_per_formula_unit": 2.8, "dimensions_of_bonding": 3, "is_polar": false, "nearest_neighbours_Å": {"Ni–S": 2.28, "K–S": 3.27}, "neighbours": {"K": "8 S at 3.27 Å [KS₈ cube]", "Ni": "4 S at 2.28 Å and 4 Ni at 2.62 Å [NiS₄ tetrahedron]", "S": "4 Ni at 2.28 Å and 4 K at 3.27 Å"}, "shortest_distances_of_other_pairs_Å": {"K–K": 3.71, "K–Ni": 3.77}, "lowest_mixture_of_other_formulas": [{"formula": "K2Ni3S4", "space_group": "Fddd", "share_of_atoms": 0.9, "formation_energy_eV_per_atom": -0.868, "structure_is_from": "the Materials Project"}, {"formula": "Ni", "share_of_atoms": 0.1}], "energy_above_that_mixture_meV_per_atom": 41}, "measured": ["Measured at an unlisted temperature: a = 3.791 Å and c = 12.829 Å (Huan et al., European Journal of Solid State Inorganic Chemistry 26, 193, 1989; COD 4031658). The relaxed volume is 2.0% smaller. In the measured cell, the relaxed fractional coordinates put every atom within 0.12 Å of its measured place.", "Measurements find no magnetic order, down to 5 K, by neutron diffraction, on a powder (Neilson et al., arXiv:1212.4744, 2012).", "The measured superconducting critical temperature is 0.46 K, from the heat capacity, on a polycrystal (Neilson et al., arXiv:1212.4744, 2012).", "The measured Sommerfeld coefficient is 68 mJ/K² per mole of formula units, from 1.8 to 20 K, from the heat capacity, on a polycrystal (Neilson et al., arXiv:1212.4744, 2012).", "Measured: Sommerfeld coefficient 13.6 mJ/(K² mol of atoms) (from 1.8 to 20 K, from the heat capacity, on a polycrystal).", "Measured: volume 18.44 Å³/atom (diffraction)."], "notes_on_the_results": {"notes": ["DFT reaches this structure both by itself and after a learned potential has taken the relaxation's first steps. No distortion of lower symmetry was looked for, except any that an order of spins or orbitals brings, so the crystal may be unstable against one.", "The magnetic order is undecided, since the lowest states are too close to rank with confidence."]}, "run_times": {"relaxation_and_ground_state": ["r²SCAN single point, 11 runs: from 7 s (5 atoms, 100 k-points, spin-polarised) to 21 s (10 atoms, 256 k-points, spin-polarised, light settings) on 4 vCPUs (AMD EPYC), summing to 2.4 min.", "r²SCAN single point, 6 runs (spin-polarised): from 9 s (10 atoms, 288 k-points, light settings) to 16 s (10 atoms, 480 k-points) on 16 vCPUs (AMD EPYC), summing to 77 s.", "r²SCAN relaxation, 4 runs (5 atoms): from 11 s (400 k-points, spin-polarised, 2 steps) to 23 s (400 k-points, spin-polarised, 8 steps) on 4 vCPUs (AMD EPYC), summing to 58 s.", "r²SCAN relaxation, 2 runs (10 atoms, spin-polarised): 12 s (512 k-points, 4 steps) and 14 s (200 k-points, 7 steps) on 16 vCPUs (AMD EPYC).", "r²SCAN single point (5 atoms, 512 k-points, spin-polarised, light settings): 47 s on 4 vCPUs (AMD EPYC).", "r²SCAN single point with band energies (5 atoms, 1,024 k-points, bands at 223 k-points, spin-polarised): 12 s on 16 vCPUs (AMD EPYC).", "r²SCAN single point with band energies (5 atoms, 1,024 k-points, bands at 3 k-points, spin-polarised): 16 s on 4 vCPUs (AMD EPYC).", "Together these used 48 vCPU-minutes."]}}